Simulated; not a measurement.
{"formula": "SrMnSbO6", "space_group": "P312", "property": "phonon spectrum", "method": {"name": "harmonic phonons by finite displacements in r²SCAN+U", "program": "The DFT code for the forces and phonopy 4.13 for the interpolation, with our own scripts for the force constants and sums", "known_error": "In our tests on crystals that r²SCAN makes magnetic metals, the highest optical frequency at Γ, without any longitudinal shift, was typically 4% from the measured one and at worst 19% (12 crystals), but it gave a stable ferromagnet (hcp Co) a large imaginary mode in two programs."}, "notes": ["The force constants are from frozen waves at 4 distinct wavevectors, on a superlattice that is at least 10 Å across.", "The electrons are smeared by 0.15 eV, which weakens any anomaly that comes from the Fermi surface.", "The sums over the modes are given whether or not the crystal survives to each temperature, and leave out anharmonicity, thermal expansion, the electrons' part and the spins' part.", "The k-points can move a metal's low modes far: in our tests a denser mesh raised one by half in one metal, and made a large imaginary one real in another.", "An instability that the Fermi surface causes between the calculated wavevectors could be missed, as could a weak one to a uniform strain.", "The Debye temperature is that of a Debye spectrum with the same mean frequency, and can lie far from the usual one, which rests on the sound waves.", "The dispersion's lines are in the reciprocal axes of the conventional cell, and run from Γ up to the wave that doubles the primitive cell. A point with * is interpolated, which is least sure for the lowest branches, and can make a real mode imaginary.", "The values leave out spin–orbit coupling.", "The remaining notes are on the crystal's structure and ground state.", "r²SCAN+U can choose the wrong magnetic order, or give one to a crystal that really has none."], "caution": "Some of these results are doubtful; see the notes after them.", "structure": {"cell": {"a": 5.119, "c": 5.425}, "sites": [["Sr", "1a", 0, 0, 0], ["Mn", "1d", "1/3", "2/3", 0.5], ["Sb", "1f", "2/3", "1/3", 0.5], ["O", "6l", 0.0135, 0.3863, 0.2999]], "relaxed_in": "r²SCAN+U (U = 1.7 eV on Mn)", "starting_structure": "a calculated one from the Alexandria database"}, "values": {"has_imaginary_modes": false, "highest_frequency_cm-1": 667, "optical_frequencies_at_gamma_cm-1": [121, 121, 134, 167, 198, 198, 259, 262, 262, 272, 325, 325, 406, 406, 493, 493, 494, 524, 524, 568, 601, 651, 651, 667], "frequencies_at_zone_boundary_cm-1": {"L": [43, 70, 99, 101, 121, 133, 157, 194, 201, 237, 248, 272, 292, 334, 347, 445, 471, 482, 496, 501, 519, 521, 552, 564, 643, 657, 663], "M": [54, 72, 91, 93, 116, 134, 157, 196, 214, 248, 249, 270, 289, 330, 337, 449, 461, 480, 496, 500, 514, 544, 558, 566, 646, 646, 663], "A": [65, 65, 99, 107, 107, 132, 169, 182, 182, 255, 268, 268, 268, 327, 327, 420, 420, 489, 489, 520, 520, 524, 570, 575, 650, 650, 660]}, "dispersion_cm-1": {"(ζ, 0, 0)": {"ζ = 0": [0, 0, 0, 121, 121, 134, 167, 198, 198, 259, 262, 262, 272, 325, 325, 406, 406, 493, 493, 494, 524, 524, 568, 601, 651, 651, 667], "ζ = 1/4*": [35, 60, 95, 112, 123, 128, 144, 197, 203, 246, 252, 276, 281, 333, 333, 424, 428, 489, 494, 500, 521, 523, 566, 589, 648, 649, 666], "ζ = 1/2": [54, 72, 91, 93, 116, 134, 157, 196, 214, 248, 249, 270, 289, 330, 337, 449, 461, 480, 496, 500, 514, 544, 558, 566, 646, 646, 663]}, "(ζ, ζ, 0)": {"ζ = 0": [0, 0, 0, 121, 121, 134, 167, 198, 198, 259, 262, 262, 272, 325, 325, 406, 406, 493, 493, 494, 524, 524, 568, 601, 651, 651, 667], "ζ = 1/3*": [63, 68, 72, 94, 111, 137, 172, 201, 202, 244, 246, 289, 300, 310, 340, 454, 466, 473, 493, 516, 525, 536, 546, 567, 644, 647, 662], "ζ = 1/2": [54, 72, 91, 93, 116, 134, 157, 196, 214, 248, 249, 270, 289, 330, 337, 449, 461, 480, 496, 500, 514, 544, 558, 566, 646, 646, 663]}, "(0, 0, ζ)": {"ζ = 0": [0, 0, 0, 121, 121, 134, 167, 198, 198, 259, 262, 262, 272, 325, 325, 406, 406, 493, 493, 494, 524, 524, 568, 601, 651, 651, 667], "ζ = 1/4*": [41, 43, 67, 115, 117, 135, 168, 185, 194, 258, 264, 266, 269, 325, 327, 410, 416, 490, 493, 506, 522, 522, 569, 591, 650, 651, 663], "ζ = 1/2": [65, 65, 99, 107, 107, 132, 169, 182, 182, 255, 268, 268, 268, 327, 327, 420, 420, 489, 489, 520, 520, 524, 570, 575, 650, 650, 660]}}, "density_of_states": {"bin_width_cm-1": 40, "percent_of_modes": [0, 7, 10, 7, 6, 4, 9, 4, 7, 0, 3, 5, 14, 6, 6, 0, 11]}, "mean_frequency_cm-1": 346, "mean_frequency_by_element_cm-1": {"Sr": 113, "Mn": 288, "Sb": 186, "O": 421}, "debye_temperature_of_the_mean_frequency_K": 664, "widest_gap_cm-1": 53, "branch_groups": [{"branches": 7, "range_cm-1": [0, 173], "kinetic_energy_percent": {"Sr": 41, "Sb": 29, "O": 18, "Mn": 11}}, {"branches": 2, "range_cm-1": [181, 214], "kinetic_energy_percent": {"O": 86}}, {"branches": 4, "range_cm-1": [229, 302], "kinetic_energy_percent": {"O": 74, "Mn": 17}}, {"branches": 2, "range_cm-1": [308, 353], "kinetic_energy_percent": {"O": 46, "Mn": 43, "Sb": 10}}, {"branches": 9, "range_cm-1": [406, 601], "kinetic_energy_percent": {"O": 91}}, {"branches": 3, "range_cm-1": [642, 667], "kinetic_energy_percent": {"O": 96}}], "zero_point_energy_meV_per_atom": 64.4, "vibrational_free_energy_meV_per_atom": {"50 K": 64, "100 K": 62, "200 K": 52, "298 K": 34, "600 K": -57, "1000 K": -234}, "vibrational_entropy_J_per_K_mol_atoms": {"50 K": 1.9, "100 K": 6.0, "200 K": 14.0, "298 K": 20.9, "600 K": 36.0, "1000 K": 48.2}, "isochoric_heat_capacity_J_per_K_mol_atoms": {"50 K": 3.7, "100 K": 8.3, "200 K": 15.3, "298 K": 19.2, "600 K": 23.2, "1000 K": 24.3}, "isochoric_specific_heat_at_298_K_J_per_g_K": 0.48, "mean_on_site_force_constant_N_per_m": {"Sr": 78, "Mn": 335, "Sb": 402, "O": 196}, "rms_displacement_along_one_axis_at_298_K_Å": {"Sr": 0.1, "Mn": 0.087, "Sb": 0.083, "O": 0.101}, "rms_displacement_along_one_axis_at_0_K_Å": {"Sr": 0.044, "Mn": 0.041, "Sb": 0.035, "O": 0.059}, "rms_displacement_by_axis_at_298_K_Å": {"Sr": {"c": 0.082, "perpendicular to c": 0.107}, "Mn": {"c": 0.102, "perpendicular to c": 0.079}, "Sb": {"c": 0.09, "perpendicular to c": 0.078}, "O": {"c": 0.105, "perpendicular to c": 0.099}}}, "ground_state": {"method": "r²SCAN+U", "program": "dft", "energy_above_hull_meV_per_atom": 128, "magnetic_order": "ferromagnetic"}, "notes_on_the_results": {"notes": ["The zone's boundary is listed only where a wave doubles the cell. The softest mode there has 41% of its kinetic energy on Sr, 25% on O and 24% on Sb, and moves the atoms mostly perpendicular to c.", "It's calculated as a metal, without LO–TO splitting, so if the real crystal has a gap, the top of each band of modes may be too low.", "The forces are those of its calculated ferromagnetic order at 0 K.", "The remaining notes are on the crystal's structure and ground state.", "The Mn ions lie on a symmetry axis and, by a rough count from the net moment, may have their d level partly filled. Uniform strains that split it led to no clearly lower state, but no run started from a Jahn–Teller distortion that alternates from ion to ion. So r²SCAN+U could have missed a gap that needs such a distortion, or an order of the orbitals or charges.", "The crystal comes out as a metal with its U, which suits insulators: a U favours moments, and an order of charges or orbitals that would open a gap can be missed."]}, "run_times": {"this_property": ["r²SCAN+U single point (9 atoms, 648 k-points, spin-polarised): 85 s on 4 vCPUs (Intel Xeon).", "r²SCAN+U single point, 46 runs (spin-polarised): from 21 s (9 atoms, 648 k-points) to 3.0 min (18 atoms, 324 k-points) on 16 vCPUs, summing to 48 min.", "phonopy, phonon spectrum and thermal properties from given force constants (9 atoms): 2 s on 4 vCPUs (AMD EPYC).", "phonopy, phonon density of states from given force constants (9 atoms): 1 s on 4 vCPUs (AMD EPYC).", "phonopy, phonon dispersion from given force constants (9 atoms): 1 s on 4 vCPUs (AMD EPYC).", "Together these used 13 vCPU-hours."]}}